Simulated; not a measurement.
{"formula": "N2H9InP2O8", "space_group": "Fdd2", "property": "refractive index and optical absorption", "method": {"name": "r²SCAN by independent particles, moved to HSE06's gap, without excitons, local fields, phonons or spin–orbit coupling", "program": "dft", "known_error": "In our tests on 54 crystals with direct gaps over 1.2 eV, it missed the refractive index measured below the gap by 3% on average, while Abbe numbers were about a quarter too high, and absorption near the edge was often only half the measured."}, "notes": ["The remaining notes are on the crystal's structure and ground state.", "The gap in r²SCAN is typically 20 to 30% too narrow, by our tests."], "structure": {"cell": {"a": 9.055, "b": 17.661, "c": 9.842}, "sites": [["N", "16b", 0.0759, 0.101, 0], ["H", "8a", 0, 0, 0.7196], ["H", "16b", 0.0232, 0.3742, 0.5242], ["H", "16b", 0.0739, 0.0763, 0.905], ["H", "16b", 0.1606, 0.1395, -0.0059], ["H", "16b", 0.1474, 0.3107, 0.3232], ["In", "8a", 0, 0, 0.3567], ["P", "16b", 0.0339, 0.2988, 0.8758], ["O", "16b", 0.019, 0.1218, 0.3393], ["O", "16b", 0.0775, 0.2521, 0.751], ["O", "16b", 0.0807, 0.0537, 0.7248], ["O", "16b", 0.0905, 0.247, 0.4444]], "relaxed_in": "r²SCAN", "starting_structure": "a measured one from the Crystallography Open Database"}, "values": {"refractive_index_at_long_wavelengths": 1.6, "electronic_permittivity": 2.55, "refractive_index_at_589_nm": 1.61, "birefringence_at_long_wavelengths": 0.009, "birefringence_at_589_nm": 0.009, "abbe_number": 74, "onset_of_direct_absorption_at_1_per_μm_eV": 6.62, "onset_above_band_gap_eV": 0.64, "onset_of_direct_absorption_at_10_per_μm_eV": 7.55, "direct_absorption_at_589_nm_per_μm": 0, "efficiency_of_an_ideal_solar_cell_0.5_μm_thick_by_direct_absorption_percent": 0.0}, "ground_state": {"method": "r²SCAN", "program": "dft", "energy_above_hull_meV_per_atom": 0, "magnetic_order": "none"}, "notes_on_the_results": {"notes": ["Every transition is moved up by 1.19 eV, which makes the least direct gap 5.97 eV, as in HSE06. That is also its band gap.", "The transition across r²SCAN's least direct gap, at Γ, is forbidden or nearly so: its Kane energy 2|p|²/m is under 0.01 eV. The first transition at that point whose mean Kane energy is 1 eV or more lies 1.36 eV higher.", "Direct absorption that is under 1 per μm, but can still matter in a thick piece, begins at the least direct gap of 5.97 eV.", "Some polarisation reaches 1 per μm at 6.59 eV, and at 6.71 eV all of them do, a spread of 0.12 eV. By axis, it is first reached at 6.62 eV along a, 6.71 eV along b and 6.59 eV along c.", "Up to 13 eV, the mean ε₂, smoothed by 0.1 eV, has peaks of 0.96 at 8.7 eV and 2.7 at 11.5 eV.", "The onsets share the error of HSE06's gap. In our tests on crystals other than halides to which it gave 4 to 6 eV, HSE06 missed 14 measured band gaps by 0.4 eV on average, nearly always too narrow, and 28 edges of absorption by as much, either way."]}, "run_times": {"this_property": ["HSE06 single point with band energies (44 atoms, 16 k-points, bands at 1 k-point): 21 s on 16 vCPUs (AMD EPYC).", "r²SCAN single point with independent-particle optics (44 atoms, 45 k-points, 190 bands, k·p interpolation between the k-points): 2.5 min on 4 vCPUs (AMD EPYC).", "r²SCAN single point with independent-particle optics (44 atoms, 45 k-points, 1 k-point for the optics, 69 empty bands): 15 s on 16 vCPUs (AMD EPYC).", "Together these used 19 vCPU-minutes."]}}